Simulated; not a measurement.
{"material": "GaN with B on 4.17% of the cation sites, as a (0001) film at 0% biaxial strain", "wanted": "its permittivity, stiffness and piezoelectric constants", "series": ["GaN with n B on cation sites, in a cell of 48 formula units, as a film at 0% strain: the number n changes", "GaN with 2 B on cation sites, in a cell of 48 formula units, as a film: the strain changes"], "method": "Plane-wave PAW DFT in our DFT code, at 0 K, in a neutral periodic cell of 48 formula units, Ga46B2N48, with a smooth cutoff centred at 570 eV (510 in HSE06). Structures were searched with the learned potential PET-MAD, and relaxed on the forces of r²SCAN+rVV10. The cations are in one fixed quasi-random arrangement. The film is a bulk cell with no surfaces, whose plane is held at this strain from the same composition's stress-free wurtzite phase (positive is tensile). Its height is free. Values in r²SCAN, PBEsol and LDA are each relaxed again in that functional, on its own lattice. Gaps are between the last filled and the first empty level on four k-points that include Γ, after a search for lower electronic states, and HSE06's are on the r²SCAN+rVV10 structures. Optical permittivities and Born charges are by perturbation theory, on k-points that our DFT code refines. The ions' harmonic response, the stiffness and the Berry phases are by finite differences on a shifted 2×2×2 k-mesh.", "definitions": "Permittivities are relative and at fixed strain, stiffnesses are at fixed field, and piezoelectric constants are the proper ones. All are those of one domain, with no part from moving walls, hopping defects or a change of phase. Axis 3 is c, from a cation to the anion that it bonds along c, and the tensors are averaged about it. d33f = e33/C33 and e31f = e31 − e33·C13/C33 are a clamped film's, kt² = e33²/(e33² + ε₀·ε33·C33), and the sound speed is the longitudinal one at open circuit. Stiffnesses are the slopes of the stress in the strained state, and C13 is that of σ3. The effective polar frequency is that at which one vibration with all the Born charges' strength would give the ions' part of the permittivity. The shifts are means along axis 3, for a field or a strain along it, and linearity is tested only there. Coordinations are Hoppe's effective ones.", "known_errors": ["Mean errors of r²SCAN+rVV10 against measurements at room temperature, with marks that were set beforehand: undoped wurtzites' stiffness, 5% on 15 values (mark 10%); undoped wurtzites' piezoelectric constants, 17% on 6 values (mark 20%); undoped wurtzites' static permittivity, 8% on 5 values (mark 15%); d33 in wurtzite alloys other than AlScN, 57% on 4 values (mark 30%), which misses; their gain in d33, 37% on 6 changes with doping (mark 50%); wurtzites' optical permittivity, 12% on 11 values (mark 10%) and 37% on 5 changes with doping (mark 50%), which misses.", "For GaN alone, the sizes were off by these amounts: static permittivity +0 to +1% (2 values); stiffness −2 to +5% (5 values); optical permittivity +1% (1 value).", "Most alloys' measured values are films' or resonators', and laboratories differ by up to about half, so that error may not all be the method's. Strained films, GaN's piezoelectric constants and hosts other than AlN, GaN and ZnO weren't checked against measurements.", "Against denser k-meshes, in three alloys, the semilocal permittivities, stiffnesses and e33 moved by 0.2% at most, and the shears' e by under 2%.", "In 8 polar cells VASP, along our DFT code's patterns of shifts, differed on average by 12.6% in the ions' part of ε33, 1.2% in e33 and 0.3% in C33.", "In 12 nitride alloys, the standard deviation between two or three quasi-random arrangements was 0 to 8% in e33, 1 to 12% in d33f and 0 to 5% in ε33."], "phases": {"wurtzite": {"static_permittivity_33": {"r²SCAN+rVV10": 10.64, "r²SCAN": 10.73, "PBEsol": 11.25, "LDA": 10.76}, "static_permittivity_11": {"r²SCAN+rVV10": 9.67, "r²SCAN": 9.74, "PBEsol": 10.2, "LDA": 9.79}, "optical_permittivity_33": {"r²SCAN+rVV10": 5.55, "r²SCAN": 5.54, "PBEsol": 6.02, "LDA": 5.82}, "optical_permittivity_11": {"r²SCAN+rVV10": 5.38, "r²SCAN": 5.37, "PBEsol": 5.83, "LDA": 5.64}, "e33_C_per_m2": {"r²SCAN+rVV10": 0.74, "r²SCAN": 0.67, "PBEsol": 0.71, "LDA": 0.78}, "e31_C_per_m2": {"r²SCAN+rVV10": -0.42, "r²SCAN": -0.38, "PBEsol": -0.41, "LDA": -0.45}, "e15_C_per_m2": {"r²SCAN+rVV10": -0.28, "r²SCAN": -0.25, "PBEsol": -0.27, "LDA": -0.3}, "d33f_pm_per_V": {"r²SCAN+rVV10": 1.78, "r²SCAN": 1.65, "PBEsol": 1.81, "LDA": 1.85}, "e31f_C_per_m2": {"r²SCAN+rVV10": -0.6, "r²SCAN": -0.54, "PBEsol": -0.59, "LDA": -0.64}, "thickness_coupling_kt2_percent": {"r²SCAN+rVV10": 1.4, "r²SCAN": 1.2, "PBEsol": 1.3, "LDA": 1.5}, "C33_GPa": {"r²SCAN+rVV10": 414, "r²SCAN": 409, "PBEsol": 392, "LDA": 420}, "C11_GPa": {"r²SCAN+rVV10": 374, "r²SCAN": 371, "PBEsol": 353, "LDA": 376}, "C12_GPa": {"r²SCAN+rVV10": 138, "r²SCAN": 134, "PBEsol": 130, "LDA": 140}, "C13_GPa": {"r²SCAN+rVV10": 100, "r²SCAN": 97, "PBEsol": 95, "LDA": 102}, "C44_GPa": {"r²SCAN+rVV10": 100, "r²SCAN": 101, "PBEsol": 95, "LDA": 100}, "sound_speed_along_c_km_per_s": {"r²SCAN+rVV10": 8.29, "r²SCAN": 8.25, "PBEsol": 8.08, "LDA": 8.26}, "gap_eV": {"r²SCAN+rVV10": 2.47, "r²SCAN": 2.47, "PBEsol": 1.99, "LDA": 2.23, "HSE06": 3.37}, "lattice_constants_A": {"r²SCAN+rVV10": [3.151, 5.134], "r²SCAN": [3.158, 5.144], "PBEsol": [3.156, 5.144], "LDA": [3.127, 5.1]}, "what_explains_them_in_r²SCAN+rVV10": {"c_over_a": 1.629, "mean_u": 0.3766, "least_and_most_buckling_of_a_column_A": [0.6, 0.78], "volume_per_cation_site_A3": 22.07, "density_g_per_cm3": 6.116, "by_element": {"Ga": {"coordination": 4.0, "bond_A": 1.941, "bader_charge_e": 1.67, "born_charge_11_33_e": [2.63, 2.76], "shift_against_N_pm_per_MV_per_cm": 0.23, "shift_against_N_pm_per_percent_of_strain": 0.84}, "B": {"coordination": 4.0, "bond_A": 1.656, "bader_charge_e": 2.2, "born_charge_11_33_e": [2.4, 2.41], "shift_against_N_pm_per_MV_per_cm": 0.2, "shift_against_N_pm_per_percent_of_strain": -0.23}, "N": {"coordination": 3.8, "bond_A": 1.916, "bader_charge_e": -1.69, "born_charge_11_33_e": [-2.62, -2.75]}}, "mean_stress_in_the_plane_GPa": 0.0, "effective_polar_frequency_11_33_per_cm": [562, 541], "ions'_part_of_the_permittivity_33": {"linear": 5.1, "between fields of ±1 MV/cm": 5.1}, "with_the_ions_clamped": {"e33_C_per_m2": -0.86, "C33_GPa": 479}, "ions'_part_of_e33_C_per_m2": {"linear": 1.6, "between strains of ±0.5%": 1.6}}}}, "changes": {"from": "GaN with B on 4.17% of the cation sites, stress-free", "the wurtzite phase's static permittivity along c": {"r²SCAN+rVV10": 0.0, "r²SCAN": 0.0, "PBEsol": 0.0, "LDA": 0.0, "methods_agree_on_the_sign": "too close to tell"}, "the wurtzite phase's e33, in C/m²": {"r²SCAN+rVV10": 0.0, "r²SCAN": 0.0, "PBEsol": 0.0, "LDA": 0.0, "methods_agree_on_the_sign": "too close to tell"}, "the wurtzite phase's d33 with its plane clamped, in pm/V": {"r²SCAN+rVV10": 0.0, "r²SCAN": 0.0, "PBEsol": 0.0, "LDA": 0.0, "methods_agree_on_the_sign": "too close to tell"}, "the wurtzite phase's thickness coupling kt², in %": {"r²SCAN+rVV10": 0.0, "r²SCAN": 0.0, "PBEsol": 0.0, "LDA": 0.0, "methods_agree_on_the_sign": "too close to tell"}, "the wurtzite phase's C33, in GPa": {"r²SCAN+rVV10": 0, "r²SCAN": 0, "PBEsol": 0, "LDA": 0, "methods_agree_on_the_sign": "too close to tell"}}, "r²SCAN+rVV10_structure_of_the_wurtzite_phase": {"cell_A": [[9.452, 0.0, 0.0], [0.0, 10.914, 0.0], [0.0, 0.0, 10.268]], "fractional_positions": {"Ga": "0.0005 0.9983 0.0003; 0.1684 0.2477 0.0004; 0.9973 0.1661 0.2496; 0.1674 0.4143 0.2507; 0.0044 0.0003 0.5000; 0.1693 0.2422 0.5001; 0.9992 0.1665 0.7511; 0.1669 0.4154 0.7503; 0.0006 0.5003 0.0003; 0.1671 0.7522 0.0001; 0.9959 0.6668 0.2505; 0.1713 0.9189 0.2558; 0.0029 0.5006 0.5006; 0.1720 0.7553 0.5003; 0.9993 0.6680 0.7501; 0.1699 0.9187 0.7430; 0.3344 0.9989 0.9981; 0.4990 0.2498 0.0003; 0.3359 0.1608 0.2552; 0.5017 0.4222 0.2507; 0.4976 0.2440 0.5003; 0.3339 0.1629 0.7435; 0.5015 0.4171 0.7501; 0.3333 0.5000 0.9999; 0.5041 0.7496 0.0051; 0.3385 0.6658 0.2497; 0.5006 0.9139 0.2555; 0.3332 0.4988 0.5012; 0.4980 0.7536 0.4932; 0.3350 0.6673 0.7506; 0.4972 0.9165 0.7423; 0.6652 0.9990 0.9995; 0.8325 0.2517 0.0006; 0.6666 0.1677 0.2501; 0.8306 0.4245 0.2509; 0.6613 0.0010 0.5005; 0.8332 0.2518 0.5004; 0.6669 0.1667 0.7508; 0.8317 0.4189 0.7498; 0.6660 0.5053 0.0061; 0.8287 0.7474 0.0058; 0.8281 0.9112 0.2506; 0.6641 0.5037 0.4933; 0.8303 0.7483 0.4935; 0.6661 0.6672 0.7481; 0.8329 0.9147 0.7499", "B": "0.3339 0.9998 0.5001; 0.6655 0.6679 0.2513", "N": "0.9985 0.9956 0.1908; 0.1690 0.2458 0.1903; 0.9985 0.1665 0.4378; 0.1686 0.4115 0.4395; 0.9990 0.9998 0.6884; 0.1663 0.2486 0.6883; 0.9991 0.1663 0.9403; 0.1668 0.4153 0.9391; 0.0016 0.5001 0.1889; 0.1672 0.7518 0.1904; 0.0039 0.6698 0.4387; 0.1900 0.9288 0.4472; 0.0006 0.5005 0.6894; 0.1675 0.7499 0.6888; 0.9987 0.6683 0.9407; 0.1680 0.9180 0.9333; 0.3369 0.9964 0.1851; 0.4993 0.2526 0.1903; 0.3341 0.1419 0.4468; 0.4979 0.4127 0.4387; 0.3340 0.9996 0.6619; 0.5004 0.2501 0.6885; 0.3343 0.1647 0.9338; 0.5022 0.4176 0.9404; 0.3324 0.4998 0.1880; 0.5227 0.7406 0.1982; 0.3330 0.6652 0.4375; 0.4775 0.9283 0.4463; 0.3335 0.4999 0.6899; 0.5009 0.7491 0.6825; 0.3353 0.6681 0.9408; 0.4993 0.9149 0.9340; 0.6647 0.9999 0.1894; 0.8313 0.2552 0.1892; 0.6675 0.1670 0.4383; 0.8338 0.4196 0.4388; 0.6669 0.0000 0.6887; 0.8332 0.2513 0.6894; 0.6666 0.1664 0.9395; 0.8309 0.4192 0.9401; 0.6654 0.5249 0.1981; 0.8099 0.7378 0.1976; 0.6635 0.6697 0.4127; 0.8325 0.9174 0.4389; 0.6659 0.5019 0.6833; 0.8321 0.7489 0.6835; 0.6659 0.6672 0.9350; 0.8329 0.9141 0.9404"}}, "run_times": ["one phase's search with PET-MAD, and its r²SCAN+rVV10 relaxations in our DFT code (96 atoms): 129 s on 4 vCPUs (AMD EPYC).", "one phase's search with PET-MAD, and its r²SCAN+rVV10 relaxations in our DFT code (96 atoms): 105 s on 8 vCPUs (AMD EPYC).", "one phase's r²SCAN+rVV10 relaxations in our DFT code as a clamped film, with starts and steps from PET-MAD (96 atoms): 81 s on 8 vCPUs (AMD EPYC).", "r²SCAN+rVV10 relaxations and responses to fields and strains, for 1 phase, in our DFT code (96 atoms): 112 s on one H200.", "the phases relaxed again in r²SCAN, in our DFT code, with steps from PET-MAD (96 atoms): 108 s on 8 vCPUs (AMD EPYC).", "r²SCAN relaxations and responses to fields and strains, for 1 phase, in our DFT code (96 atoms): 73 s on one H200.", "the phases relaxed again in PBEsol, in our DFT code, with steps from PET-MAD (96 atoms): 74 s on 8 vCPUs (AMD EPYC).", "PBEsol relaxations and responses to fields and strains, for 1 phase, in our DFT code (96 atoms): 65 s on one H200.", "the phases relaxed again in LDA, in our DFT code, with steps from PET-MAD (96 atoms): 73 s on 8 vCPUs (AMD EPYC).", "LDA relaxations and responses to fields and strains, for 1 phase, in our DFT code (96 atoms): 47 s on one H200.", "HSE06 single points in our DFT code, with a search for lower electronic states (96 atoms): 11 s on one H200."]}